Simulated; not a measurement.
{"material": "amorphous Si₇₉B₁₂Ba₉ oxynitride with 19% N", "family": "silicate glasses and oxynitrides", "design": {"base": "Si", "second": "Ba", "second_percent": 9, "third": "B", "third_percent": 12, "fourth": null, "fourth_percent": 0, "nitrogen": 19}, "nominal_atomic_percent": {"B": 4.46, "Ba": 3.35, "N": 11.94, "O": 50.88, "Si": 29.37}, "method": "One cell of this glass, which learned potentials quenched from the melt and DFT then relaxed. One cell's values scatter about the glass's. Springs kept the hot anions from pairing. So fast a quench leaves more disorder than a real glass has, and the composition may really crystallise or unmix. VASP then calculated the cells in r²SCAN+rVV10 at one k-point, without spin. A cell counts as relaxed if no force is over 0.15 eV/Å. A learned potential proposes how the ions follow a strain or a field, and directions in which it slides are pinned. That can leave one cell's modulus a fifth too high. The moduli are Voigt's averages, an upper bound. Neighbours are counted within 1.32 times the cation's usual distance to its three nearest anions, and their means are over the cations. The mean bond length averages each kind of bond's median. The formation energy is from the elements' crystals and molecules, whose runs had their own cutoff and k-meshes, with no correction. The electrons' responses are plain r²SCAN's. The spectrum is of independent electrons on a finer mesh, with the empty bands raised by HSE06's shift. Tauc's line is fitted where α is 30,000 to 200,000 per cm, and no gap is given where it ends well below the cells' lowest transitions. The index is at 633 nm, from ε∞ in a finite field, with that spectrum's dispersion.", "check_against_measurements": {"summary": "Against measurements on dense films and bulk glasses of oxides and oxynitrides, this method's mean error, and its root-mean-square error in a change, were: density 1% low and 5% (45 cases); Young's modulus 18% low and 21% (29 cases); index 1% high and 3% (34 cases); dielectric constant κ 3% low and 37% (76 cases); Tauc gap 13% low and 23% (31 cases, and 1 with no value). Over amorphous materials of all sorts, they were 1% high and 2% for 50 bond lengths, and 1% high and 13% for 53 coordination numbers. No formation energy or thermal conductivity was compared.", "properties": {"density": {"bar": "met", "least_change_taken_as_resolved": "12%"}, "Young's modulus": {"bar": "missed, with an error in a change of 21% (23% among films), against a bar of 11% and 64% for predicting no change", "least_change_taken_as_resolved": "26%"}, "refractive index": {"bar": "missed, with an error in a change of 4.1% among films, against a bar of 3.5% and 19% for predicting no change", "least_change_taken_as_resolved": "7%"}, "dielectric constant κ": {"bar": "missed, with an error in a change of 37% (45% among films), against a bar of 15% and 90% for predicting no change", "least_change_taken_as_resolved": "57%"}, "Tauc gap": {"bar": "missed, with an error in a change of 23%, against a bar of 9% and 39% for predicting no change", "least_change_taken_as_resolved": "26%"}, "mean bond length": {"bar": "missed, with an error in a change of 2.7% among films, against a bar of 2% and 22% for predicting no change", "least_change_taken_as_resolved": "4%"}, "mean coordination number": {"bar": "missed, with an error in a change of 13% (15% among films), against a bar of 10% and 69% for predicting no change", "least_change_taken_as_resolved": "17%"}}}, "caution": "Some of these results are doubtful; see the notes after them.", "atoms_in_the_cell": {"B": 5, "Ba": 3, "N": 11, "O": 50, "Si": 28}, "density_g_per_cm3": 2.574, "mean_coordination": 4.028, "mean_bond_length_angstrom": 1.797, "formation_energy_ev_per_atom": -2.552, "failures": ["It gave no elastic constants. They came out unstable, which this method's noise can cause."], "structure_from_the_learned_potential": {"cubic_cell_side_angstrom": 11.25, "positions_angstrom": {"B": [[2.065, 8.878, 6.182], [2.43, 6.481, 7.049], [4.332, 10.206, 5.52], [10.007, 7.816, 9.001], [2.819, 0.116, 5.545]], "Ba": [[1.346, 7.781, 0.182], [5.043, 6.19, 1.137], [3.822, 2.652, 3.54]], "N": [[0.546, 0.731, 1.711], [3.962, 8.719, 0.206], [6.554, 7.697, 2.595], [6.17, 0.703, 11.231], [9.466, 4.251, 10.674], [5.064, 3.046, 1.034], [9.844, 1.625, 0.128], [2.916, 9.96, 5.811], [5.398, 6.891, 6.415], [9.518, 9.917, 5.739], [10.461, 6.865, 9.725]], "O": [[0.114, 2.052, 3.969], [7.563, 7.804, 5.047], [9.249, 0.802, 2.835], [10.502, 1.191, 6.287], [4.25, 4.637, 4.871], [10.522, 4.397, 8.498], [0.714, 8.937, 6.063], [0.858, 5.074, 10.7], [6.606, 5.515, 4.387], [0.087, 6.005, 2.47], [5.454, 9.503, 5.581], [8.458, 11.16, 7.491], [3.619, 0.156, 0.769], [0.252, 10.324, 3.842], [2.66, 6.348, 2.018], [2.334, 9.811, 2.261], [3.882, 1.88, 10.063], [1.887, 1.079, 5.605], [10.553, 7.89, 4.155], [8.786, 6.226, 3.214], [0.746, 3.348, 6.106], [7.694, 2.965, 0.906], [1.235, 2.415, 10.882], [3.252, 4.279, 10.748], [8.493, 10.86, 10.131], [10.167, 3.173, 2.042], [9.666, 8.834, 8.304], [4.3, 10.666, 9.563], [3.356, 5.94, 7.904], [10.606, 5.375, 4.946], [6.378, 9.348, 10.166], [9.227, 1.973, 8.876], [7.314, 10.295, 3.607], [1.365, 5.803, 6.585], [8.083, 1.051, 5.066], [5.856, 6.005, 8.913], [4.473, 8.181, 8.781], [4.175, 0.347, 5.182], [6.638, 1.449, 2.717], [1.71, 4.759, 4.107], [5.625, 3.623, 9.578], [5.888, 4.328, 6.865], [11.175, 0.22, 9.985], [11.185, 9.337, 1.321], [7.453, 9.891, 1.171], [2.667, 7.783, 6.714], [1.737, 3.948, 1.687], [7.882, 4.209, 8.412], [7.269, 8.78, 7.303], [5.02, 9.926, 2.435]], "Si": [[1.779, 3.871, 0.06], [5.483, 5.308, 5.58], [6.577, 9.358, 2.461], [10.303, 6.372, 3.687], [10.681, 5.218, 9.931], [0.739, 10.31, 2.25], [3.745, 9.896, 1.423], [9.271, 3.108, 0.664], [4.495, 0.55, 10.701], [0.79, 4.824, 5.455], [1.59, 5.339, 2.588], [0.254, 1.182, 0.074], [4.756, 6.807, 8.004], [10.603, 1.666, 2.599], [9.201, 3.584, 9.055], [9.582, 0.774, 9.946], [4.752, 9.163, 10.036], [8.671, 9.557, 7.208], [7.791, 0.579, 3.515], [4.519, 3.226, 10.703], [7.145, 10.528, 10.982], [6.376, 8.225, 6.051], [6.395, 2.017, 1.156], [6.304, 4.504, 8.416], [7.365, 6.827, 3.748], [0.468, 1.887, 5.512], [9.15, 0.338, 6.058], [10.861, 9.269, 4.908]]}}, "structure_relaxed_by_dft": {"cubic_cell_side_angstrom": 11.249, "positions_angstrom": {"B": [[2.074, 8.897, 6.202], [2.443, 6.479, 7.038], [4.338, 10.211, 5.515], [9.994, 7.826, 9.033], [2.822, 0.124, 5.523]], "Ba": [[1.328, 7.765, 0.263], [5.037, 6.182, 1.164], [3.826, 2.632, 3.532]], "N": [[0.546, 0.749, 1.73], [3.952, 8.701, 0.206], [6.561, 7.709, 2.589], [6.152, 0.698, 11.217], [9.45, 4.261, 10.671], [5.046, 3.038, 1.013], [9.854, 1.642, 0.126], [2.929, 9.979, 5.835], [5.41, 6.885, 6.391], [9.507, 9.908, 5.736], [10.458, 6.898, 9.791]], "O": [[0.063, 2.066, 3.992], [7.577, 7.808, 5.037], [9.233, 0.804, 2.812], [10.512, 1.153, 6.306], [4.258, 4.656, 4.829], [10.519, 4.442, 8.503], [0.722, 8.973, 6.089], [0.84, 5.077, 10.726], [6.629, 5.517, 4.37], [0.108, 5.991, 2.495], [5.463, 9.508, 5.57], [8.428, 11.155, 7.482], [3.594, 0.146, 0.743], [0.253, 10.331, 3.857], [2.683, 6.332, 2.087], [2.325, 9.81, 2.259], [3.872, 1.875, 10.036], [1.895, 1.094, 5.556], [10.592, 7.877, 4.182], [8.807, 6.238, 3.205], [0.72, 3.332, 6.146], [7.684, 2.949, 0.893], [1.243, 2.419, 10.881], [3.246, 4.284, 10.729], [8.493, 10.873, 10.126], [10.158, 3.188, 2.041], [9.651, 8.828, 8.307], [4.286, 10.645, 9.551], [3.372, 5.928, 7.89], [10.599, 5.359, 4.963], [6.373, 9.346, 10.168], [9.263, 1.978, 8.868], [7.303, 10.304, 3.609], [1.379, 5.803, 6.568], [8.089, 1.065, 5.06], [5.88, 5.992, 8.884], [4.491, 8.163, 8.773], [4.18, 0.352, 5.132], [6.623, 1.455, 2.712], [1.703, 4.698, 4.129], [5.619, 3.612, 9.554], [5.884, 4.319, 6.837], [11.185, 0.216, 10.003], [11.161, 9.356, 1.336], [7.466, 9.908, 1.17], [2.673, 7.789, 6.719], [1.756, 3.941, 1.691], [7.884, 4.179, 8.388], [7.263, 8.766, 7.304], [5.019, 9.932, 2.417]], "Si": [[1.78, 3.876, 0.06], [5.495, 5.311, 5.552], [6.581, 9.369, 2.452], [10.316, 6.366, 3.706], [10.662, 5.246, 9.952], [0.728, 10.327, 2.263], [3.737, 9.888, 1.413], [9.261, 3.118, 0.665], [4.483, 0.543, 10.679], [0.783, 4.798, 5.477], [1.603, 5.308, 2.622], [0.264, 1.188, 0.087], [4.774, 6.797, 7.984], [10.587, 1.681, 2.606], [9.212, 3.591, 9.049], [9.594, 0.781, 9.952], [4.746, 9.145, 10.031], [8.662, 9.549, 7.207], [7.781, 0.589, 3.509], [4.508, 3.223, 10.677], [7.143, 10.532, 10.976], [6.38, 8.229, 6.035], [6.378, 2.014, 1.143], [6.307, 4.483, 8.389], [7.38, 6.836, 3.733], [0.462, 1.876, 5.522], [9.142, 0.333, 6.056], [10.868, 9.272, 4.925]]}}, "notes_on_the_results": {"known_limit": "Over the 6 cells of amorphous Si₇₉B₁₂Ba₉ oxynitride with 19% N, 3 of the 26 B atoms have only two neighbours. The learned potential's fast quench often leaves such atoms, so boron's coordination here, and the properties that depend on it, needn't be a real glass's."}, "run_times": ["melt and quench on the learned potential PET-MAD-S 1.6 (with VASP's single points, to correct its pressure), 6 runs (97 to 100 atoms): 4,693 to 6,536 s each on 4 vCPUs (AMD EPYC, Intel Xeon).", "r²SCAN+rVV10 relaxation in VASP, 6 runs (97 to 100 atoms): 374 to 1,144 s each on 16 vCPUs (AMD EPYC, Intel Xeon).", "r²SCAN response to a field in VASP, 4 runs (97 to 100 atoms): 850 to 2,157 s each on 16 vCPUs (AMD EPYC, Intel Xeon).", "r²SCAN+rVV10 force constants in VASP, 4 runs (97 to 100 atoms): 676 to 826 s each on 16 vCPUs (AMD EPYC, Intel Xeon).", "r²SCAN+rVV10 elastic constants in VASP, 5 runs (97 to 100 atoms): 1,018 to 1,934 s each on 16 vCPUs (AMD EPYC, Intel Xeon).", "HSE06 levels in VASP, 4 runs (97 to 100 atoms): 168 to 284 s each on 16 vCPUs (AMD EPYC, Intel Xeon).", "r²SCAN optical spectrum in VASP, 4 runs (97 to 100 atoms): 441 to 953 s each on 16 vCPUs (AMD EPYC, Intel Xeon).", "r²SCAN response to a field in VASP (again, by damped steps, as the Born charges had missed their sum rule) (99 atoms): 1,830 s on 16 vCPUs (AMD EPYC).", "r²SCAN+rVV10 elastic constants in VASP, with no result: 879 s on 16 vCPUs (AMD EPYC)."]}